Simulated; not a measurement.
{"material": "amorphous SiO₂/largely crystalline HfO₂ with an oxide layer of 50% Ba and 50% Ca", "family": "dipole layers between amorphous silica and largely crystalline hafnia", "design": {"dopant": "Ca", "codopant": "Ba", "share": 50}, "added_cations_1e14_per_cm2": {"Ba": 3.63, "Ca": 3.63}, "method": "Learned potentials made this structure. NEP89 quenched the two films, and PET-MAD relaxed them, and then, with every mass set to 25 u, melted the middle of the stack at 5000 K, held it at 3200 K for 4.5 ps, cooled it to 1400 K in 9 ps and then to 100 K, and relaxed it. r²SCAN at 500 eV (PAW, Γ point, dipole correction) then relaxed it for up to 12 steps, towards 0.12 eV/Å. Atoms tagged 0 stayed where the potentials put them, and those tagged 2 moved as one body. The undoped stacks' and crystalline oxides' values were calculated beforehand in the DFT code, with the same PAW files. A threshold shift is the vacuum step of a blank, which is the same stack with a layer of HfO₂, less this stack's.", "check_against_measurements": "This method missed its check: for six elements, differences between mean shifts were 0.32 V off, where 0.25 was allowed and predicting no change gives 0.44. That supports a large change's direction, and not its size. The other quantities are unchecked. No measured shift was compared for Ba. No measured shift was compared for Ca.", "limits": "There is no silicon channel, gate metal or fixed charge, and the layer was put at the interface by hand. The potentials have no explicit long-range electrostatics. PET-MAD's energies favour large dipoles more than r²SCAN's do, so it probably exaggerates differences between layers. The slab's free faces can set its gap. The melt's height is fixed by an assumed volume for each oxide, which the added thickness mostly repeats.", "note": "This is one small glass. Its step scatters from glass to glass by 0.6 to 1.2 V, depending on the layer, so only the mean of many is a prediction. A state's shares are as the DFT code divides it among the atoms, and another division would give other shares.", "zero_of_the_shifts": "The blank only adds HfO₂ to HfO₂, which should shift nothing, yet its vacuum step lies 0.26 ± 0.05 V from that of the stack with no layer, for an unknown cause. So the zero of these shifts is unsure by about that much, and those from the blank were mostly more negative than the measured ones.", "threshold_shift_of_all_cells_V": {"mean": -1.093, "standard_error": 0.077, "cells": 128, "mean_from_the_stack_with_no_layer": -0.828}, "r2SCAN": {"vacuum_step_hafnia_less_silica_eV": -0.224, "slab_gap_eV": 3.87, "highest_filled_state_shares": {"Si": 0.0, "O": 0.95, "Hf": 0.05, "Ba": 0.0, "Ca": 0.0}, "lowest_empty_state_shares": {"Si": 0.2, "O": 0.63, "Hf": 0.02, "Ba": 0.12, "Ca": 0.03}, "threshold_shift_V": -1.918, "largest_force_left_eV_per_angstrom": 0.081, "dopants": {"Ba": {"effective_coordination_number": 5.99, "oxygen_bond_angstrom": 2.717, "share_of_its_oxygens_on_Si": 0.54, "share_of_its_oxygens_on_Hf": 0.5}, "Ca": {"effective_coordination_number": 4.73, "oxygen_bond_angstrom": 2.316, "share_of_its_oxygens_on_Si": 0.43, "share_of_its_oxygens_on_Hf": 0.57}}, "Si_O_Si_bridges": 44, "oxygens_on_one_Si": 8, "O_O_bonds": 0}, "structure_from_the_learned_potentials": {"cell_angstrom": [10.5, 10.5, 29.0], "elements": "Si Si O O O Si O Si Si O O Si O O Si O O O O O O Si O O Si Si Si Si O O O Si O O O O Si O Si O O O O O Si O O O Si O O Si O Si O O Si O O O Si O Si O O O O O Si O Si O Hf O Hf O O O O O O O O O Hf Hf Hf Hf O O O O O O O Hf Hf Hf O O O O O Hf Hf O O O O Hf O Hf O O O Hf O Hf Hf O Hf O O Hf O O O O Hf Hf Hf O Hf O O O O O Hf O Hf O O O O Ba Ba O Ca Ba O Ca O O Ca O Ba Ca O O", "tags": "1101001110111000010010110100001001100010000000110111110001011111001110111111111111212121212221121122212222212222121221221212122121211121211112221111111111111111", "positions_angstrom": [[9.166, 4.015, 12.144], [5.703, 7.433, 9.49], [6.332, 1.3, 5.13], [4.945, 4.046, 12.65], [5.314, 8.679, 8.337], [4.929, 1.329, 5.983], [3.832, 2.033, 11.52], [7.607, 2.766, 9.962], [0.585, 9.904, 11.497], [9.841, 3.925, 6.857], [6.048, 2.993, 10.367], [6.176, 10.472, 12.543], [2.034, 0.196, 11.271], [1.359, 10.039, 5.376], [8.41, 9.022, 7.324], [3.289, 8.158, 5.556], [5.456, 6.79, 6.353], [8.43, 2.783, 11.365], [3.045, 9.826, 7.569], [9.927, 9.384, 6.895], [4.365, 6.585, 9.944], [8.284, 3.799, 7.318], [2.232, 4.951, 9.882], [9.805, 10.498, 10.664], [10.483, 0.13, 6.021], [1.451, 6.605, 14.042], [7.74, 1.018, 5.904], [6.879, 6.454, 7.047], [4.402, 2.863, 6.063], [0.426, 1.409, 6.892], [3.038, 6.416, 13.864], [3.821, 6.833, 6.336], [3.861, 0.31, 5.293], [6.161, 1.623, 12.632], [0.19, 3.88, 11.38], [8.003, 7.577, 6.719], [0.567, 2.962, 7.283], [3.082, 6.84, 7.814], [0.683, 4.395, 9.907], [7.867, 2.301, 6.89], [8.279, 9.181, 8.916], [9.19, 0.723, 5.15], [6.716, 6.516, 8.667], [3.444, 5.372, 5.709], [4.472, 10.071, 8.342], [1.948, 3.514, 6.708], [4.536, 10.128, 12.303], [4.254, 0.06, 9.824], [2.856, 9.693, 5.939], [9.375, 3.676, 13.683], [7.881, 1.271, 9.384], [3.366, 5.738, 8.991], [6.503, 7.512, 10.899], [8.293, 10.35, 10.075], [8.104, 3.951, 8.91], [0.556, 2.949, 8.901], [3.469, 4.04, 6.659], [1.114, 8.011, 14.824], [7.447, 10.14, 6.686], [7.116, 7.023, 13.326], [5.314, 2.768, 11.81], [0.331, 10.123, 13.048], [0.048, 7.059, 11.189], [8.253, 5.304, 11.714], [3.98, 4.497, 8.164], [5.157, 0.792, 7.517], [0.914, 8.405, 10.891], [7.178, 10.133, 11.266], [3.607, 0.453, 11.207], [7.414, 4.981, 6.622], [7.697, 6.874, 11.869], [10.486, 5.932, 9.961], [7.395, 1.91, 18.969], [2.08, 5.316, 19.721], [10.424, 7.972, 16.456], [5.74, 0.73, 18.821], [9.609, 8.283, 20.218], [9.039, 2.947, 20.129], [6.129, 6.002, 15.82], [7.966, 6.66, 18.916], [0.514, 1.259, 15.962], [8.285, 1.897, 17.164], [2.368, 9.563, 23.862], [7.337, 4.159, 18.27], [2.366, 2.879, 22.336], [0.663, 6.829, 19.643], [5.866, 8.128, 22.342], [6.28, 6.051, 17.733], [4.116, 6.724, 21.856], [8.428, 0.084, 19.052], [9.368, 9.559, 23.867], [7.616, 9.246, 22.049], [2.366, 1.503, 23.809], [9.931, 5.233, 19.849], [3.108, 0.344, 16.847], [4.118, 0.213, 23.434], [0.592, 3.528, 19.546], [2.146, 2.034, 16.981], [2.367, 6.753, 23.812], [0.616, 9.246, 22.046], [0.619, 6.725, 21.855], [9.135, 9.556, 16.102], [0.616, 3.996, 22.044], [5.866, 2.88, 22.336], [7.618, 0.212, 23.435], [2.364, 4.311, 23.863], [7.615, 6.726, 21.856], [5.719, 2.893, 20.231], [4.115, 1.475, 21.852], [7.617, 5.463, 23.435], [0.619, 1.474, 21.851], [9.367, 2.878, 22.336], [2.445, 2.906, 20.322], [5.868, 4.307, 23.865], [5.967, 8.461, 20.264], [4.116, 5.463, 23.437], [7.618, 1.474, 21.852], [7.595, 8.635, 19.292], [0.617, 5.462, 23.434], [9.367, 6.75, 23.809], [0.884, 10.11, 19.93], [4.117, 3.997, 22.048], [0.552, 1.416, 18.827], [9.367, 8.129, 22.34], [0.388, 9.376, 18.108], [4.12, 9.249, 22.045], [9.367, 1.498, 23.805], [6.498, 8.166, 17.593], [2.368, 8.129, 22.339], [7.86, 4.976, 20.017], [0.618, 0.213, 23.432], [2.742, 0.174, 19.772], [4.034, 4.668, 19.693], [5.845, 5.48, 19.968], [5.866, 9.557, 23.87], [1.991, 8.278, 20.194], [9.367, 4.309, 23.863], [3.734, 3.068, 18.288], [9.741, 0.538, 17.372], [2.773, 3.109, 15.523], [4.163, 1.582, 19.658], [5.868, 1.497, 23.804], [7.617, 3.997, 22.046], [5.864, 6.748, 23.811], [0.938, 5.402, 14.989], [4.03, 8.774, 18.467], [8.922, 0.987, 14.024], [0.811, 3.752, 17.612], [9.568, 4.537, 15.924], [2.274, 3.724, 13.193], [4.252, 5.885, 18.036], [7.319, 8.081, 15.333], [1.04, 6.831, 17.676], [0.68, 6.435, 12.569], [5.243, 5.888, 13.813], [6.728, 9.9, 13.902], [2.572, 10.119, 14.523], [2.439, 5.172, 16.762], [9.034, 6.722, 16.109], [9.066, 7.671, 11.47]]}, "structure_after_r2SCAN": {"cell_angstrom": [10.5, 10.5, 29.0], "elements": "Si Si O O O Si O Si Si O O Si O O Si O O O O O O Si O O Si Si Si Si O O O Si O O O O Si O Si O O O O O Si O O O Si O O Si O Si O O Si O O O Si O Si O O O O O Si O Si O Hf O Hf O O O O O O O O O Hf Hf Hf Hf O O O O O O O Hf Hf Hf O O O O O Hf Hf O O O O Hf O Hf O O O Hf O Hf Hf O Hf O O Hf O O O O Hf Hf Hf O Hf O O O O O Hf O Hf O O O O Ba Ba O Ca Ba O Ca O O Ca O Ba Ca O O", "tags": "1101001110111000010010110100001001100010000000110111110001011111001110111111111111212121212221121122212222212222121221221212122121211121211112221111111111111111", "positions_angstrom": [[9.113, 4.03, 12.09], [5.698, 7.437, 9.484], [6.332, 1.3, 5.13], [4.938, 4.063, 12.559], [5.314, 8.679, 8.337], [4.929, 1.329, 5.983], [3.804, 2.039, 11.468], [7.576, 2.76, 9.936], [0.553, 9.918, 11.392], [9.841, 3.925, 6.857], [6.014, 2.993, 10.302], [6.14, 10.472, 12.501], [2.008, 0.211, 11.202], [1.359, 10.039, 5.376], [8.41, 9.022, 7.324], [3.289, 8.158, 5.556], [5.456, 6.79, 6.353], [8.391, 2.774, 11.336], [3.045, 9.826, 7.569], [9.927, 9.384, 6.895], [4.367, 6.576, 9.937], [8.284, 3.799, 7.318], [2.221, 4.947, 9.873], [9.802, 10.563, 10.559], [10.483, 0.13, 6.021], [1.46, 6.618, 13.916], [7.74, 1.018, 5.904], [6.879, 6.454, 7.047], [4.402, 2.863, 6.063], [0.426, 1.409, 6.892], [3.044, 6.39, 13.76], [3.821, 6.833, 6.336], [3.861, 0.31, 5.293], [6.126, 1.623, 12.568], [0.133, 3.912, 11.335], [8.003, 7.577, 6.719], [0.567, 2.962, 7.283], [3.082, 6.84, 7.814], [0.66, 4.408, 9.876], [7.867, 2.301, 6.89], [8.279, 9.181, 8.916], [9.19, 0.723, 5.15], [6.716, 6.516, 8.667], [3.444, 5.372, 5.709], [4.472, 10.071, 8.342], [1.948, 3.514, 6.708], [4.503, 10.125, 12.259], [4.261, 0.08, 9.807], [2.856, 9.693, 5.939], [9.286, 3.71, 13.63], [7.835, 1.274, 9.338], [3.36, 5.736, 8.993], [6.492, 7.546, 10.883], [8.274, 10.373, 10.046], [8.104, 3.951, 8.91], [0.556, 2.949, 8.901], [3.469, 4.04, 6.659], [1.143, 8.028, 14.682], [7.447, 10.14, 6.686], [7.163, 7.03, 13.275], [5.286, 2.768, 11.748], [0.264, 10.09, 12.936], [0.053, 7.086, 11.065], [8.216, 5.31, 11.618], [3.98, 4.497, 8.164], [5.157, 0.792, 7.517], [0.881, 8.445, 10.723], [7.179, 10.144, 11.244], [3.58, 0.46, 11.174], [7.414, 4.981, 6.622], [7.709, 6.886, 11.811], [10.478, 5.941, 9.849], [7.293, 1.886, 18.742], [1.984, 5.278, 19.558], [10.414, 7.993, 16.299], [5.647, 0.698, 18.577], [9.531, 8.249, 20.016], [8.94, 2.906, 19.931], [6.095, 5.988, 15.696], [7.849, 6.632, 18.782], [0.458, 1.255, 15.803], [8.232, 1.887, 16.953], [2.278, 9.5, 23.664], [7.252, 4.132, 18.088], [2.276, 2.816, 22.138], [0.588, 6.784, 19.451], [5.775, 8.065, 22.144], [6.186, 6.032, 17.608], [4.026, 6.661, 21.658], [8.336, 0.073, 18.856], [9.278, 9.496, 23.669], [7.526, 9.183, 21.851], [2.275, 1.44, 23.611], [9.842, 5.198, 19.622], [3.044, 0.342, 16.692], [4.028, 0.15, 23.236], [0.504, 3.489, 19.371], [2.091, 2.037, 16.83], [2.276, 6.69, 23.614], [0.526, 9.183, 21.848], [0.529, 6.662, 21.657], [9.109, 9.556, 15.914], [0.526, 3.933, 21.846], [5.776, 2.816, 22.138], [7.527, 0.149, 23.237], [2.274, 4.248, 23.665], [7.525, 6.663, 21.658], [5.642, 2.827, 20.035], [4.025, 1.412, 21.654], [7.527, 5.4, 23.237], [0.529, 1.411, 21.653], [9.277, 2.816, 22.138], [2.37, 2.862, 20.121], [5.778, 4.244, 23.668], [5.862, 8.416, 20.069], [4.026, 5.4, 23.239], [7.528, 1.412, 21.654], [7.508, 8.611, 19.127], [0.527, 5.399, 23.236], [9.277, 6.686, 23.611], [0.808, 10.08, 19.771], [4.027, 3.934, 21.85], [0.47, 1.397, 18.663], [9.277, 8.066, 22.142], [0.317, 9.365, 17.937], [4.03, 9.186, 21.847], [9.276, 1.436, 23.607], [6.42, 8.157, 17.433], [2.278, 8.066, 22.141], [7.782, 4.926, 19.849], [0.527, 0.15, 23.234], [2.664, 0.139, 19.585], [3.938, 4.637, 19.54], [5.759, 5.408, 19.81], [5.776, 9.494, 23.672], [1.905, 8.241, 20.01], [9.277, 4.246, 23.666], [3.655, 3.048, 18.095], [9.677, 0.526, 17.211], [2.71, 3.075, 15.345], [4.086, 1.542, 19.459], [5.778, 1.434, 23.606], [7.527, 3.934, 21.848], [5.774, 6.685, 23.613], [0.894, 5.416, 14.825], [3.924, 8.738, 18.281], [8.858, 1.014, 13.948], [0.753, 3.742, 17.441], [9.506, 4.548, 15.836], [2.275, 3.78, 13.063], [4.157, 5.878, 17.895], [7.302, 8.101, 15.265], [1.043, 6.841, 17.498], [0.734, 6.473, 12.416], [5.257, 5.908, 13.703], [6.67, 9.896, 13.86], [2.482, 10.208, 14.384], [2.395, 5.156, 16.607], [9.025, 6.741, 16.014], [9.069, 7.671, 11.379]]}, "run_times": ["melt and quench of 2 cells with the learned potential PET-MAD, 64 runs (160 atoms): 1,966 to 6,242 s each on 4 vCPUs (AMD EPYC, Intel Xeon).", "r²SCAN relaxation, 128 runs (160 atoms): 118 to 1,112 s each on 16 vCPUs (AMD EPYC, Intel Xeon).", "HSE06 single point, 4 runs (160 atoms): 519 to 1,405 s each on 16 vCPUs (AMD EPYC, Intel Xeon)."]}